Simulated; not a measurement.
{"formula": "RhAsO4", "space_group": "I4_1md", "property": "piezoelectric response", "method": {"name": "r²SCAN, from the Berry phases and stresses of strained cells, the Born charges and the vibrations at Γ, at 0 K", "program": "dft", "known_error": "In our tests of r²SCAN on three crystals like wurtzite, d₃₃ was 2 to 20% from the measured one, and a soft crystal's coefficients, or those whose electrons' and atoms' parts largely cancel, can be much further off."}, "notes": ["The coefficients are the independent ones of one domain, in Voigt's notation, with x along a and y in the plane of a and b. e is for a held strain, and d for a free crystal. Both change sign in the inverted crystal."], "caution": "Some of these results are doubtful; see the notes after them.", "structure": {"cell": {"a": 6.349, "c": 5.949}, "sites": [["Rh", "4a", 0, 0, 0], ["As", "4a", 0, 0, 0.4879], ["O", "8b", 0, 0.1876, 0.2619], ["O", "8b", 0, 0.1899, 0.7242]], "relaxed_in": "r²SCAN", "starting_structure": "a calculated one from the Materials Project"}, "values": {"largest_longitudinal_e_C_per_m2": null, "largest_longitudinal_d_pC_per_N": null, "largest_shear_d_pC_per_N": null, "size_of_hydrostatic_d_pC_per_N": null, "largest_longitudinal_g_mV_m_per_N": null, "largest_thickness_coupling_k2_percent": null, "largest_shear_thickness_coupling_k2_percent": null, "largest_clamped_film_e31f_C_per_m2": null, "largest_harvesting_figure_GPa": null, "e_C_per_m2": null, "d_pC_per_N": null}, "ground_state": {"method": "r²SCAN", "program": "dft", "energy_above_hull_meV_per_atom": 0, "magnetic_order": "none"}, "notes_on_the_results": {"notes": ["No reliable coefficients were found. With the atoms free, the lowest eigenvalue of the elastic constants, which counts a shear's constant twice, is −4728.9 GPa, and still −1001.0 GPa with the vibrations and strains stiffened by their likely error, so in this method the structure is mechanically unstable. The lowest eigenvalue belongs to the strain ε₆, with x along a and y in the plane of a and b. What the strained cells gave in r²SCAN follows. Those numbers are for a cell that is held in this shape, and don't count as results. Elastic constants, with the atoms free and no field: C₁₁ = 471, C₁₂ = 14.7, C₁₃ = 136, C₃₃ = 629, C₄₄ = 118 and C₆₆ = −2364 GPa. Piezoelectric stress coefficients, with x along a and y in the plane of a and b: e₁₅ = −0.27, e₃₁ = 0.02 and e₃₃ = −0.11 C/m².", "The lowest vibration at Γ, at 18 cm⁻¹, is too near zero to tell whether the crystal would distort.", "The remaining notes are on the crystal's structure and ground state.", "In r²SCAN, a gap as narrow as this crystal's is often half the real one, or less."]}, "run_times": {"this_property": ["r²SCAN DFPT Γ-point phonons, permittivity and Born charges with their ground state (12 atoms, 7×7×7 k-mesh, further k-points of its own for the field's response): 62 s on 16 vCPUs (AMD EPYC).", "r²SCAN single point with Berry-phase polarisation, 3 runs (12 atoms, 9×9×9 k-mesh): 18 to 30 s each on 4 vCPUs (AMD EPYC), summing to 78 s.", "r²SCAN single point with Berry-phase polarisation, 2 runs (12 atoms, 9×9×9 k-mesh): 13 to 16 s each on 16 vCPUs (AMD EPYC).", "Together these used 29 vCPU-minutes."]}}